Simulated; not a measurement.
{"formula": "CaNiVO(PO4)2", "space_group": "Pnma", "property": "altermagnetism and spin splitting", "method": {"name": "r²SCAN+U (U = 2.4 eV on Ni and 1 eV on V)", "program": "dft", "known_error": "Its classing of a given order agreed with a second analysis for all 137 antiferromagnets in our tests, so it is as sure as the calculated order and structure."}, "notes": ["These values belong to the calculated collinear order, which may well not be the real one, and another order would have others.", "The remaining notes are on the crystal's structure and ground state.", "In our tests on oxides, the gap in r²SCAN with a U missed measured ones by 0.5 eV on average, and was about as often too wide as too narrow.", "r²SCAN+U can choose the wrong magnetic order, or give one to a crystal that really has none."], "values": {"is_altermagnet": false, "largest_spin_moment_within_a_sphere_μB": 1.71, "best_other_order_less_best_altermagnet_meV_per_magnetic_atom": -0.9}, "structure": {"cell": {"a": 14.109, "b": 6.402, "c": 7.348}, "sites": [["Ca", "4c", 0.219, 0.25, 0.1212], ["Ni", "4a", 0, 0, 0], ["V", "4c", 0.1179, 0.25, 0.656], ["P", "4c", 0.3095, 0.25, 0.6173], ["P", "4c", 0.4366, 0.25, 0.1465], ["O", "4c", 0.0132, 0.25, 0.4969], ["O", "4c", 0.0631, 0.25, 0.8581], ["O", "4c", 0.2322, 0.25, 0.4655], ["O", "4c", 0.2461, 0.25, 0.7906], ["O", "4c", 0.4835, 0.25, 0.3342], ["O", "8d", 0.1302, 0.5519, 0.1115], ["O", "8d", 0.1308, 0.5608, 0.6299]], "relaxed_in": "r²SCAN+U (U = 2.4 eV on Ni and 1 eV on V)", "starting_structure": "a measured one from the Crystallography Open Database"}, "ground_state": {"method": "r²SCAN+U", "program": "dft", "energy_above_hull_meV_per_atom": 0, "magnetic_order": "antiferromagnetic"}, "notes_on_the_results": {"notes": ["In the calculated order, spins are parallel out to 3.42 Å, and opposed in all of the V–V pairs at 5.16 Å and in all of the Ni–V pairs at 5.34 Å. The real crystal's pattern can be another.", "It isn't an altermagnet, since a translation takes one spin's atoms to the other's, which makes the two spins' bands the same at every k-point. Of the orders that were searched, the best altermagnet lies 0.9 meV per Ni or V atom higher. That compares the best order of each sort on the structure and k-points of the search's rougher runs, and so leaves out what each gains by relaxing."]}}